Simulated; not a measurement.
{"formula": "Al2SiTe", "space_group": "I-42d", "property": "doping limits", "method": {"name": "r²SCAN+rVV10 supercells of the charged native defects, at one k-point, corrected for their size, and set against HSE06's band edges", "program": "VASP 6.6.1, with our DFT code for the band edges and the permittivity, and pydefect 0.10.1 for the correction", "known_error": "Where two crystals' limits differed by 0.75 eV or more, the one with the lower value had reached the higher measured carrier density in 26 of 26 p-type pairs, mostly against three oxides, and 36 of 47 n-type ones, and in wide gaps the limits can be too hopeful by 0.7 eV or more."}, "notes": ["The limits are from vacancies of Al, Si and Te; interstitial Al, Si and Te; the antisites Te on Si, Te on Al, Si on Al, Al on Te, Si on Te and Al on Si. Net charges are in brackets, with any spin. With its electrons paired, each is taken at its usual charges, or, if it has none, at growing charges of both signs, up to one that is too great for it, and beyond 4 only as far as its ions' full charges lead. Unpaired electrons are tried where one of those states has a level for them. A listed state needn't be the defect's stable one anywhere in the gap, and at a high charge may include carriers that the host traps beside it. The supercell has 48 atoms, and its images lie 11.1 Å apart. There, at one mean-value k-point, away from Γ, VASP relaxed 83 defect structures with PBEsol, and then, with r²SCAN+rVV10, each defect's best at each charge that it held. A relaxation stops, often at its first step in the second functional, once it is predicted to gain under 4 meV more in the first or 8 meV in the second, and that gain is counted. One that runs out of steps may have up to 50 meV left. The size correction (after Kumagai and Oba) uses a static permittivity of 11.5 to 12.1 by axis.", "A limit is the Fermi level at which the first of these native defects costs nothing, and says nothing of whether a dopant dissolves or is shallow.", "The remaining notes are on the crystal's structure and ground state.", "The gap in r²SCAN+rVV10 is typically 20 to 30% too narrow, by our tests.", "With spin–orbit coupling a gap in r²SCAN+rVV10 is usually too narrow, so it needn't be nearer the real one than the gap without."], "values": {"host_band_gap_eV": 1.58, "p_type_limit_above_valence_band_eV": 0.49, "n_type_limit_below_conduction_band_eV": 0.02, "growth_for_these_limits": "the only one that competing phases leave"}, "structure": {"cell": {"a": 5.941, "c": 11.883}, "sites": [["Al", "8d", 0.2047, 0.25, 0.125], ["Si", "4a", 0, 0, 0], ["Te", "4b", 0, 0, 0.5]], "relaxed_in": "r²SCAN+rVV10", "starting_structure": "a calculated one from the Alexandria database"}, "ground_state": {"method": "r²SCAN+rVV10", "program": "our DFT code", "energy_above_hull_meV_per_atom": 41, "magnetic_order": "none"}, "notes_on_the_results": {"notes": ["Aligned by the mean electrostatic potential, HSE06's valence-band top lies 0.24 eV below r²SCAN+rVV10's, and its conduction-band bottom 0.11 eV above r²SCAN+rVV10's, whose gap is 1.22 eV with the supercell's settings. These values leave out spin–orbit coupling, which narrows the ground state's gap by 0.12 eV. The chemical potentials are bounded by the crystal's competing phases, calculated in our DFT code with r²SCAN+rVV10 at 0 K. Any lower form of its own formula is ignored. These energies put the crystal 41 meV per atom above its competing phases of other formulas, so it is taken as level with them, which narrows the chemical potentials' range or fixes them.", "p-type limit: 0.49 eV, counted from the valence-band top into the gap. With the Fermi level there, Te on Si (2+) costs nothing. This is with chemical potentials, counted from the elements at 0 K, of 0.00 eV for Al, 0.00 eV for Si and −0.88 eV for Te, in equilibrium with elemental Al, elemental Si and solid Al₇Te₁₀ from the Materials Project.", "In that growth, with the Fermi level at the valence-band top, the formation energies, in the order in which the donors would pin it, are −0.97 eV for Te on Si (2+), 0.57 eV for interstitial Al (3+), 0.27 eV for Si on Al (+), 0.86 eV for interstitial Al (2+, spin 1/2), 2.26 eV for Al on Te (3+), 1.52 eV for interstitial Si (2+), 2.57 eV for Te on Al (3+), 1.89 eV for the Te vacancy (2+), 2.04 eV for the Si vacancy (2+), 2.14 eV for Te on Al (2+, spin 1/2), 2.43 eV for Al on Te (2+, spin 1/2), 1.22 eV for interstitial Al (+), 2.09 eV for Te on Al (+), 2.15 eV for interstitial Si (+, spin 1/2), 2.31 eV for the Si vacancy (+, spin 1/2), 2.49 eV for the Te vacancy (+, spin 1/2) and 2.55 eV for Al on Te (+, spin 1). Where a defect costs more at a greater charge, by these energies it never takes that charge with the Fermi level in the gap. Te on Si (2+) has 4 Al at 2.73 Å, where Si had 4 Al at 2.43 Å.", "n-type limit: 0.02 eV, counted from the conduction-band bottom into the gap. With the Fermi level there, Si on Te (2−) costs nothing. By HSE06's edges that is too near the edge to tell whether n-type doping is hindered. This is in the same growth.", "In that growth, with the Fermi level at the conduction-band bottom, the formation energies, in the order in which the acceptors would pin it, are −0.05 eV for Si on Te (2−), 1.69 eV for the Al vacancy (3−), 2.35 eV for the Si vacancy (4−), 1.93 eV for Al on Te (3−), 1.97 eV for the Si vacancy (3−, spin 1/2), 1.33 eV for the Al vacancy (2−, spin 1/2), 1.70 eV for the Si vacancy (2−), 1.81 eV for Al on Te (2−, spin 1/2), 1.08 eV for Al on Si (−), 1.09 eV for Si on Te (−, spin 1/2), 4.62 eV for interstitial Si (4−), 2.73 eV for interstitial Si (2−), 2.83 eV for interstitial Te (2−), 2.93 eV for the Te vacancy (2−), 1.68 eV for the Al vacancy (−), 2.08 eV for the Si vacancy (−, spin 1/2), 2.22 eV for Al on Te (−), 3.04 eV for interstitial Si (−, spin 1/2), 3.09 eV for the Te vacancy (−, spin 1/2) and 3.21 eV for interstitial Te (−, spin 1/2). Where a defect costs more at a greater charge, by these energies it never takes that charge with the Fermi level in the gap. Si on Te (2−) has 4 Al at 2.44 Å, where Te had 4 Al at 2.74 Å.", "The Si vacancy (4+), the Si vacancy (3+), interstitial Si (4+), interstitial Si (3+), Al on Te (5+) and Al on Te (4+) are left out, since each doesn't hold that charge here, and takes electrons from the valence band or from distant atoms. Interstitial Si (3−) is left out, since it doesn't hold that charge here, and gives electrons to the conduction band or to distant atoms. Whether a defect holds a charge was tested only in PBEsol or r²SCAN, so a state that is left out might be held with the Fermi level between r²SCAN's band edge and HSE06's. The n-type limit lies beyond r²SCAN's own band edge, so such a state could pin the Fermi level sooner. A hole or an electron in a wide orbital that is made of a band's own states is taken to move with that band's edge from r²SCAN to HSE06. The formation energies above include that change, which is 0.11 eV for the Te vacancy (−, spin 1/2), 0.23 eV for the Al vacancy (3−) and 0.24 eV for Si on Te (−, spin 1/2)."]}, "run_times": {"this_property": ["Our DFT code, r²SCAN single point, 2 runs (8 atoms): 4 s (75 k-points) and 9 s (200 k-points) on 4 vCPUs.", "Our DFT code, r²SCAN single point with band energies, 3 runs (8 atoms, 75 k-points): from 5 s (bands at 6 k-points) to 8 s (bands at 22 k-points) on 4 vCPUs, summing to 20 s.", "Our DFT code, HSE06 single point with band energies (8 atoms, 75 k-points, bands at 3 k-points): 58 s on 16 vCPUs (AMD EPYC).", "Our DFT code, r²SCAN single point with band energies (8 atoms, 5×5×5 k-mesh, bands at 4 k-points): 7 s on 4 vCPUs (AMD EPYC).", "Our DFT code, r²SCAN DFPT Γ-point phonons, permittivity and Born charges with their ground state (8 atoms, 147 k-points, 8×8×8 k-mesh for the density and further k-points of its own for the field's response): 28 s on 16 vCPUs (AMD EPYC).", "pydefect, finite-size charge corrections, 123 runs: 2 to 3 s each on 4 vCPUs, summing to 4.8 min.", "Its runs, timed or not, include those on the perfect crystal, and any on an element, but not those behind its hull of competing phases."]}}